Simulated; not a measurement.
{"material": "amorphous SiO₂/largely crystalline HfO₂ with an oxide layer of 75% Be and 25% Mg", "family": "dipole layers between amorphous silica and largely crystalline hafnia", "design": {"dopant": "Be", "codopant": "Mg", "share": 25}, "added_cations_1e14_per_cm2": {"Be": 5.44, "Mg": 1.81}, "method": "Learned potentials made this structure. NEP89 quenched the two films, and PET-MAD relaxed them, and then, with every mass set to 25 u, melted the middle of the stack at 5000 K, held it at 3200 K for 4.5 ps, cooled it to 1400 K in 9 ps and then to 100 K, and relaxed it. r²SCAN at 500 eV (PAW, Γ point, dipole correction) then relaxed it for up to 12 steps, towards 0.12 eV/Å. Atoms tagged 0 stayed where the potentials put them, and those tagged 2 moved as one body. The undoped stacks' and crystalline oxides' values were calculated beforehand in the DFT code, with the same PAW files. A threshold shift is the vacuum step of a blank, which is the same stack with a layer of HfO₂, less this stack's.", "check_against_measurements": "This method missed its check: for six elements, differences between mean shifts were 0.32 V off, where 0.25 was allowed and predicting no change gives 0.44. That supports a large change's direction, and not its size. The other quantities are unchecked. No measured shift was compared for Be.", "limits": "There is no silicon channel, gate metal or fixed charge, and the layer was put at the interface by hand. The potentials have no explicit long-range electrostatics. PET-MAD's energies favour large dipoles more than r²SCAN's do, so it probably exaggerates differences between layers. The slab's free faces can set its gap. The melt's height is fixed by an assumed volume for each oxide, which the added thickness mostly repeats.", "note": "This is one small glass. Its step scatters from glass to glass by 0.6 to 1.2 V, depending on the layer, so only the mean of many is a prediction. A state's shares are as the DFT code divides it among the atoms, and another division would give other shares.", "zero_of_the_shifts": "The blank only adds HfO₂ to HfO₂, which should shift nothing, yet its vacuum step lies 0.26 ± 0.05 V from that of the stack with no layer, for an unknown cause. So the zero of these shifts is unsure by about that much, and those from the blank were mostly more negative than the measured ones.", "threshold_shift_of_all_cells_V": {"mean": 0.016, "standard_error": 0.08, "cells": 127, "mean_from_the_stack_with_no_layer": 0.277}, "r2SCAN": {"vacuum_step_hafnia_less_silica_eV": -0.642, "slab_gap_eV": 4.299, "highest_filled_state_shares": {"Si": 0.0, "O": 0.95, "Hf": 0.05, "Be": 0.0, "Mg": 0.0}, "lowest_empty_state_shares": {"Si": 0.01, "O": 0.39, "Hf": 0.59, "Be": 0.01, "Mg": 0.0}, "threshold_shift_V": -1.141, "largest_force_left_eV_per_angstrom": 0.042, "dopants": {"Be": {"effective_coordination_number": 2.91, "oxygen_bond_angstrom": 1.556, "share_of_its_oxygens_on_Si": 0.27, "share_of_its_oxygens_on_Hf": 0.6}, "Mg": {"effective_coordination_number": 3.71, "oxygen_bond_angstrom": 1.993, "share_of_its_oxygens_on_Si": 0.62, "share_of_its_oxygens_on_Hf": 0.5}}, "Si_O_Si_bridges": 42, "oxygens_on_one_Si": 12, "O_O_bonds": 0}, "structure_from_the_learned_potentials": {"cell_angstrom": [10.5, 10.5, 28.0], "elements": "Si Si Si O O Si O Si O O O O O Si O Si O Si O O O Si O O Si O O O O O Si Si Si O Si Si O Si O O O O Si O Si O O O O O Si Si O O O Si Si O O O Si O O Si O O O O O O O O O O Hf O Hf Hf Hf O O Hf O O O O O O Hf Hf O Hf Hf O O Hf Hf O O Hf Hf Hf O O O Hf O Hf O Hf Hf O O O O O Hf O O Hf O O O O O O O O O O Hf O O O O O Hf O O Hf O O O Hf O Be Be O O Be Be Mg Be Mg O O O O Be O", "tags": "0111111110000101010111011111001000110011111001111100000000010000100101112111222211211221122121221212212121112212111211221111212112112221212222211111111111111111", "positions_angstrom": [[6.223, 4.49, 6.669], [7.014, 3.36, 9.546], [9.267, 4.446, 11.44], [2.453, 3.234, 13.042], [8.517, 1.626, 14.655], [2.318, 5.883, 9.81], [1.211, 5.094, 8.937], [7.916, 0.181, 14.371], [10.219, 8.767, 11.317], [4.187, 0.811, 6.018], [7.568, 8.087, 6.12], [6.368, 3.982, 8.197], [7.666, 4.291, 5.921], [3.386, 6.659, 14.929], [9.73, 7.758, 7.601], [3.989, 9.682, 11.246], [4.166, 2.169, 8.212], [9.351, 10.256, 11.719], [9.373, 4.705, 7.855], [5.815, 3.394, 10.666], [2.362, 9.599, 11.191], [4.895, 10.363, 14.046], [4.89, 8.663, 6.473], [8.125, 9.527, 15.514], [5.97, 4.781, 11.571], [3.736, 6.468, 9.112], [7.978, 4.37, 10.397], [7.877, 0.054, 11.018], [3.679, 10.112, 8.312], [10.27, 10.38, 7.329], [7.574, 0.324, 9.403], [9.988, 9.17, 8.343], [6.169, 7.696, 6.929], [6.127, 0.39, 8.494], [5.182, 7.199, 9.615], [3.07, 4.626, 12.59], [9.416, 6.224, 5.572], [9.2, 7.764, 6.066], [10.243, 3.54, 10.408], [2.707, 4.926, 11.06], [0.721, 9.517, 15.947], [6.439, 0.311, 13.787], [1.23, 8.699, 10.516], [8.571, 9.499, 9.02], [10.389, 3.931, 8.868], [4.713, 8.506, 10.423], [10.443, 0.863, 11.59], [7.848, 1.966, 9.284], [1.632, 7.154, 10.598], [7.051, 4.917, 12.767], [9.216, 4.729, 6.225], [3.746, 9.859, 6.692], [6.428, 7.874, 8.552], [5.076, 3.48, 6.063], [2.205, 9.547, 6.151], [0.645, 10.102, 5.996], [0.906, 2.618, 6.326], [0.977, 9.071, 8.963], [0.717, 1.18, 5.524], [5.833, 6.105, 10.617], [3.995, 2.358, 6.592], [5.842, 6.102, 6.631], [2.51, 2.918, 6.2], [4.596, 0.791, 8.975], [4.405, 0.629, 10.572], [0.59, 2.769, 7.946], [10.373, 3.712, 5.649], [9.648, 3.627, 12.809], [10.183, 8.895, 5.3], [4.692, 4.648, 12.642], [4.473, 9.503, 12.745], [2.518, 5.808, 13.666], [9.716, 4.657, 20.877], [3.296, 1.05, 16.738], [7.807, 4.828, 17.42], [6.095, 5.706, 16.57], [0.967, 0.522, 21.17], [6.216, 8.43, 22.267], [2.712, 3.184, 22.27], [6.216, 9.904, 20.878], [4.434, 3.198, 18.831], [0.847, 5.055, 17.029], [6.215, 1.932, 20.685], [1.081, 7.237, 17.158], [6.295, 0.629, 17.12], [4.464, 1.887, 22.642], [0.966, 1.892, 22.643], [4.449, 0.64, 19.032], [6.239, 2.068, 18.583], [9.715, 3.186, 22.27], [2.717, 9.907, 20.884], [9.613, 1.987, 18.535], [6.212, 3.182, 22.269], [8.938, 9.89, 13.265], [0.966, 7.14, 22.643], [9.719, 8.435, 22.272], [4.593, 9.919, 17.268], [2.716, 1.934, 20.684], [9.448, 0.635, 17.146], [4.465, 0.52, 21.169], [4.463, 5.769, 21.163], [6.04, 4.935, 14.599], [6.219, 7.18, 20.68], [2.521, 7.968, 14.996], [7.961, 1.887, 22.641], [2.829, 2.39, 15.112], [4.386, 6.009, 18.888], [2.839, 1.949, 18.508], [7.966, 7.137, 22.636], [0.965, 5.774, 21.167], [7.778, 9.767, 17.546], [0.962, 4.334, 22.696], [3.124, 5.938, 16.457], [10.003, 3.424, 17.05], [2.391, 3.477, 17.122], [4.464, 4.328, 22.691], [9.608, 3.275, 14.877], [1.311, 5.58, 18.993], [9.722, 1.936, 20.686], [2.716, 8.433, 22.27], [4.854, 9.492, 15.388], [0.485, 4.991, 15.044], [7.978, 4.463, 15.303], [8.003, 3.246, 18.782], [7.964, 4.33, 22.692], [6.215, 8.571, 18.14], [9.718, 9.907, 20.883], [0.99, 1.201, 18.956], [7.465, 6.086, 18.957], [6.215, 4.654, 20.878], [2.694, 7.02, 18.568], [4.906, 6.591, 14.456], [4.467, 7.135, 22.636], [2.714, 7.184, 20.683], [9.726, 7.186, 20.684], [3.91, 1.129, 14.099], [7.964, 5.769, 21.165], [4.393, 3.845, 15.253], [2.712, 4.656, 20.881], [7.965, 0.519, 21.17], [4.468, 9.577, 22.694], [7.964, 9.579, 22.695], [0.968, 9.582, 22.7], [4.532, 4.546, 17.298], [6.217, 3.378, 17.108], [10.338, 9.89, 17.075], [1.804, 8.473, 16.272], [9.505, 8.732, 17.836], [9.513, 5.971, 17.304], [10.099, 7.207, 12.148], [6.447, 7.246, 19.06], [10.014, 8.818, 14.63], [10.079, 7.349, 17.627], [0.749, 2.311, 12.542], [0.864, 2.18, 14.662], [9.656, 5.976, 11.466], [2.998, 8.762, 17.66], [0.047, 7.279, 13.585], [0.894, 6.115, 14.081], [7.925, 0.674, 19.096]]}, "structure_after_r2SCAN": {"cell_angstrom": [10.5, 10.5, 28.0], "elements": "Si Si Si O O Si O Si O O O O O Si O Si O Si O O O Si O O Si O O O O O Si Si Si O Si Si O Si O O O O Si O Si O O O O O Si Si O O O Si Si O O O Si O O Si O O O O O O O O O O Hf O Hf Hf Hf O O Hf O O O O O O Hf Hf O Hf Hf O O Hf Hf O O Hf Hf Hf O O O Hf O Hf O Hf Hf O O O O O Hf O O Hf O O O O O O O O O O Hf O O O O O Hf O O Hf O O O Hf O Be Be O O Be Be Mg Be Mg O O O O Be O", "tags": "0111111110000101010111011111001000110011111001111100000000010000100101112111222211211221122121221212212121112212111211221111212112112221212222211111111111111111", "positions_angstrom": [[6.223, 4.49, 6.669], [6.996, 3.375, 9.559], [9.235, 4.484, 11.396], [2.302, 3.262, 12.993], [8.366, 1.654, 14.587], [2.282, 5.914, 9.776], [1.182, 5.115, 8.902], [7.768, 0.206, 14.316], [10.171, 8.783, 11.307], [4.187, 0.811, 6.018], [7.568, 8.087, 6.12], [6.368, 3.982, 8.197], [7.666, 4.291, 5.921], [3.178, 6.697, 14.881], [9.73, 7.758, 7.601], [3.945, 9.692, 11.224], [4.166, 2.169, 8.212], [9.272, 10.256, 11.702], [9.373, 4.705, 7.855], [5.788, 3.411, 10.669], [2.319, 9.634, 11.169], [4.75, 10.396, 14.013], [4.89, 8.663, 6.473], [7.938, 9.558, 15.464], [5.843, 4.802, 11.573], [3.69, 6.505, 9.066], [7.968, 4.4, 10.355], [7.796, 0.028, 11.004], [3.679, 10.112, 8.312], [10.27, 10.38, 7.329], [7.559, 0.324, 9.399], [9.988, 9.17, 8.343], [6.169, 7.696, 6.929], [6.127, 0.39, 8.494], [5.137, 7.216, 9.59], [2.932, 4.648, 12.556], [9.416, 6.224, 5.572], [9.2, 7.764, 6.066], [10.239, 3.557, 10.41], [2.658, 4.936, 11.007], [0.544, 9.585, 15.955], [6.288, 0.362, 13.743], [1.193, 8.711, 10.522], [8.571, 9.499, 9.02], [10.389, 3.931, 8.868], [4.675, 8.522, 10.396], [10.346, 0.874, 11.554], [7.827, 1.971, 9.306], [1.608, 7.172, 10.595], [6.91, 4.984, 12.763], [9.216, 4.729, 6.225], [3.746, 9.859, 6.692], [6.428, 7.874, 8.552], [5.076, 3.48, 6.063], [2.205, 9.547, 6.151], [0.645, 10.102, 5.996], [0.906, 2.618, 6.326], [0.977, 9.071, 8.963], [0.717, 1.18, 5.524], [5.748, 6.106, 10.594], [3.995, 2.358, 6.592], [5.842, 6.102, 6.631], [2.51, 2.918, 6.2], [4.596, 0.791, 8.975], [4.394, 0.636, 10.566], [0.59, 2.769, 7.946], [10.373, 3.712, 5.649], [9.509, 3.662, 12.775], [10.183, 8.895, 5.3], [4.557, 4.643, 12.628], [4.38, 9.49, 12.73], [2.336, 5.834, 13.601], [9.453, 4.713, 20.824], [3.093, 1.081, 16.686], [7.575, 4.88, 17.383], [5.865, 5.748, 16.527], [0.704, 0.578, 21.117], [5.953, 8.487, 22.214], [2.449, 3.24, 22.216], [5.953, 9.96, 20.824], [4.184, 3.228, 18.779], [0.626, 5.09, 16.978], [5.952, 1.988, 20.631], [0.851, 7.283, 17.111], [6.072, 0.67, 17.07], [4.201, 1.944, 22.589], [0.702, 1.948, 22.589], [4.198, 0.67, 18.977], [5.998, 2.111, 18.528], [9.452, 3.242, 22.216], [2.454, 9.963, 20.83], [9.374, 2.023, 18.484], [5.949, 3.239, 22.216], [8.824, 9.918, 13.239], [0.702, 7.196, 22.59], [9.456, 8.491, 22.218], [4.378, 9.954, 17.221], [2.453, 1.991, 20.631], [9.217, 0.676, 17.094], [4.202, 0.577, 21.116], [4.2, 5.825, 21.109], [5.841, 4.963, 14.576], [5.956, 7.237, 20.627], [2.299, 7.998, 14.951], [7.698, 1.944, 22.587], [2.648, 2.404, 15.07], [4.122, 6.041, 18.841], [2.596, 1.978, 18.451], [7.703, 7.194, 22.583], [0.702, 5.83, 21.113], [7.56, 9.812, 17.49], [0.698, 4.391, 22.642], [2.886, 5.961, 16.392], [9.815, 3.451, 17.002], [2.173, 3.502, 17.065], [4.201, 4.385, 22.637], [9.423, 3.312, 14.843], [1.064, 5.621, 18.937], [9.458, 1.993, 20.632], [2.453, 8.489, 22.216], [4.684, 9.522, 15.351], [0.293, 5.033, 14.995], [7.772, 4.459, 15.286], [7.766, 3.288, 18.714], [7.701, 4.386, 22.638], [5.988, 8.621, 18.105], [9.455, 9.963, 20.829], [0.745, 1.225, 18.904], [7.222, 6.143, 18.909], [5.952, 4.71, 20.824], [2.446, 7.066, 18.534], [4.696, 6.617, 14.412], [4.204, 7.192, 22.583], [2.451, 7.24, 20.629], [9.463, 7.242, 20.63], [3.74, 1.145, 14.045], [7.701, 5.825, 21.112], [4.18, 3.873, 15.205], [2.449, 4.713, 20.827], [7.702, 0.575, 21.116], [4.204, 9.634, 22.641], [7.701, 9.635, 22.642], [0.705, 9.639, 22.646], [4.284, 4.585, 17.26], [5.966, 3.424, 17.062], [10.125, 9.937, 17.063], [1.61, 8.513, 16.255], [9.287, 8.773, 17.807], [9.281, 6.01, 17.239], [9.988, 7.255, 12.122], [6.218, 7.313, 19.022], [9.878, 8.86, 14.62], [9.85, 7.385, 17.585], [0.603, 2.34, 12.517], [0.688, 2.216, 14.609], [9.642, 6.008, 11.412], [2.788, 8.784, 17.597], [-0.132, 7.318, 13.57], [0.712, 6.144, 14.034], [7.685, 0.72, 19.04]]}, "run_times": ["melt and quench of 2 cells with the learned potential PET-MAD, 64 runs (160 atoms): 1,995 to 9,053 s each on 4 vCPUs (AMD EPYC, Intel Xeon).", "r²SCAN relaxation, 128 runs (160 atoms): 138 to 1,126 s each on 16 vCPUs (AMD EPYC, Intel Xeon).", "HSE06 single point, 4 runs (160 atoms): 583 to 738 s each on 16 vCPUs (Intel Xeon)."]}